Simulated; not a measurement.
{"formula": "BaAu2Sn2", "space_group": "P4/nmm", "property": "phonon spectrum", "method": {"name": "harmonic phonons by finite displacements in r²SCAN", "program": "Our DFT code for the forces and phonopy 4.13 for the interpolation, with our own scripts for the force constants and sums", "known_error": "In our tests of r²SCAN, 11 of 136 crystals with a measured structure had an imaginary mode, and in 7 crystals whose lowest mode was at 20i to 73i cm⁻¹, VASP's lay within 9 cm⁻¹ of it."}, "notes": ["The force constants are from frozen waves at 8 distinct wavevectors, on a superlattice that is at least 13 Å across. The softest waves were calculated again with more k-points.", "The electrons are smeared by 0.15 eV, which weakens any anomaly that comes from the Fermi surface.", "The zone's boundary is listed only where a wave doubles the cell.", "In a metal an imaginary mode can depend on the functional: in our test on a compound without moments, one of about 70i cm⁻¹ in r²SCAN was a real 75 in PBEsol.", "The k-points can move a metal's low modes far: in our tests a denser mesh raised one by half in one metal, and made a large imaginary one real in another.", "The dispersion's lines are in the reciprocal axes of the conventional cell, and run from Γ up to the wave that doubles the primitive cell. A point with * is interpolated, which is least sure for the lowest branches, and can make a real mode imaginary.", "A negative frequency is an imaginary one.", "The values leave out spin–orbit coupling."], "caution": "Some of these results are doubtful; see the notes after them.", "values": {"has_imaginary_modes": true, "most_imaginary_frequency_cm-1": -16, "most_imaginary_at": "Z", "highest_frequency_cm-1": 151, "optical_frequencies_at_gamma_cm-1": [-8, -8, 40, 40, 40, 40, 62, 74, 74, 75, 78, 82, 82, 82, 84, 95, 115, 115, 127, 129, 129, 136, 136, 142, 142, 145, 147], "frequencies_at_zone_boundary_cm-1": {"Z": [-16, -16, 26, 26, 31, 31, 40, 41, 41, 49, 60, 76, 78, 78, 79, 79, 82, 88, 93, 115, 115, 128, 128, 128, 138, 138, 141, 141, 143, 148], "M": [25, 25, 42, 42, 49, 49, 63, 63, 71, 71, 72, 72, 74, 74, 79, 79, 82, 82, 92, 92, 121, 121, 122, 122, 131, 131, 135, 135, 150, 150], "A": [31, 31, 44, 44, 45, 45, 63, 63, 66, 66, 72, 72, 73, 73, 79, 79, 86, 86, 92, 92, 116, 116, 128, 128, 128, 128, 136, 136, 151, 151], "X": [33, 33, 37, 37, 43, 43, 54, 54, 58, 58, 74, 74, 75, 75, 81, 81, 87, 87, 115, 115, 122, 122, 129, 129, 132, 132, 133, 133, 148, 148], "R": [34, 34, 37, 37, 43, 43, 57, 57, 60, 60, 68, 68, 78, 78, 81, 81, 88, 88, 116, 116, 122, 122, 129, 129, 132, 132, 133, 133, 149, 149]}, "dispersion_cm-1": {"(ζ, 0, 0)": {"ζ = 0": [-8, -8, 0, 0, 0, 40, 40, 40, 40, 62, 74, 74, 75, 78, 81, 81, 82, 84, 95, 115, 115, 127, 129, 129, 136, 136, 142, 142, 145, 147], "ζ = 1/24*": [-11, -7, 4, 9, 12, 40, 40, 40, 41, 61, 73, 74, 76, 78, 81, 82, 82, 84, 95, 115, 115, 127, 129, 129, 136, 136, 142, 142, 145, 147], "ζ = 1/4*": [20, 22, 24, 40, 41, 43, 44, 48, 51, 60, 68, 74, 77, 77, 79, 82, 83, 83, 101, 120, 122, 125, 126, 129, 132, 134, 136, 139, 147, 148], "ζ = 1/2": [33, 33, 37, 37, 43, 43, 54, 54, 58, 58, 74, 74, 75, 75, 81, 81, 87, 87, 115, 115, 122, 122, 129, 129, 132, 132, 133, 133, 148, 148]}, "(ζ, ζ, 0)": {"ζ = 0": [-8, -8, 0, 0, 0, 40, 40, 40, 40, 62, 74, 74, 75, 78, 81, 81, 82, 84, 95, 115, 115, 127, 129, 129, 136, 136, 142, 142, 145, 147], "ζ = 1/12*": [-14, 14, 17, 22, 25, 40, 41, 42, 43, 61, 70, 74, 77, 77, 80, 82, 82, 84, 95, 116, 118, 127, 128, 128, 135, 136, 139, 141, 147, 147], "ζ = 1/4": [18, 34, 35, 43, 45, 48, 48, 57, 58, 59, 65, 75, 76, 76, 78, 82, 85, 86, 95, 119, 123, 124, 126, 127, 128, 131, 133, 137, 148, 150], "ζ = 1/2": [25, 25, 42, 42, 49, 49, 63, 63, 71, 71, 72, 72, 74, 74, 79, 79, 82, 82, 92, 92, 121, 121, 122, 122, 131, 131, 135, 135, 150, 150]}, "(0, 0, ζ)": {"ζ = 0": [-8, -8, 0, 0, 0, 40, 40, 40, 40, 62, 74, 74, 75, 78, 81, 81, 82, 84, 95, 115, 115, 127, 129, 129, 136, 136, 142, 142, 145, 147], "ζ = 1/4*": [-14, -14, 17, 17, 23, 37, 37, 41, 41, 61, 63, 76, 76, 78, 81, 81, 82, 86, 94, 115, 115, 127, 128, 128, 137, 137, 142, 142, 144, 147], "ζ = 1/2": [-16, -16, 26, 26, 31, 31, 40, 41, 41, 49, 60, 76, 78, 78, 79, 79, 82, 88, 93, 115, 115, 128, 128, 128, 138, 138, 141, 141, 143, 148]}}, "density_of_states": {"bin_width_cm-1": 10, "percent_of_modes": [0, 1, 4, 6, 10, 7, 7, 15, 9, 2, 1, 4, 16, 10, 5, 2], "percent_imaginary": 0.3}, "mean_frequency_cm-1": null, "zero_point_energy_meV_per_atom": null, "vibrational_entropy_J_per_K_mol_atoms": null, "isochoric_heat_capacity_J_per_K_mol_atoms": null}, "structure": {"origin_choice": 2, "cell": {"a": 4.844, "c": 11.214}, "sites": [["Ba", "2c", 0.25, 0.25, 0.2421], ["Au", "2a", 0.75, 0.25, 0], ["Au", "2c", 0.25, 0.25, 0.6303], ["Sn", "2b", 0.75, 0.25, 0.5], ["Sn", "2c", 0.25, 0.25, 0.876]], "relaxed_in": "r²SCAN", "starting_structure": "a measured one from the Crystallography Open Database"}, "ground_state": {"method": "r²SCAN", "program": "our DFT code", "energy_above_hull_meV_per_atom": 0, "magnetic_order": "none"}, "notes_on_the_results": {"notes": ["There are imaginary modes at 2 of the 8 wavevectors that were calculated. The lowest calculated mode is 16i cm⁻¹ at Z. It has 63% of its kinetic energy on Au and 32% on Sn, and moves the atoms mostly perpendicular to c. Au moves furthest. So the crystal, as calculated, would probably distort at 0 K, unless zero-point motion prevents it. Heat can make such a structure stable, which harmonic phonons can't show.", "The sums over the modes don't count as values, since they need every mode to be real. With every imaginary mode, which is 0.3% of all, taken as a real one of the same size, the sums over the zone give a mean frequency of 87 cm⁻¹, a zero-point energy of 16.1 meV per atom, and at 298 K an entropy of 50.0 and a heat capacity of 24.5 J/(K·mol of atoms).", "The remaining notes are on the crystal's structure and ground state.", "Learned potentials relaxed some other structures of this formula and put them higher, and DFT didn't calculate them, so one may still be lower."]}, "run_times": {"this_property": ["Our DFT code, r²SCAN single point (10 atoms, 512 k-points): 30 s on 4 vCPUs (AMD EPYC).", "Our DFT code, r²SCAN single point, 56 runs: from 21 s (10 atoms, 1,152 k-points) to 5.1 min (40 atoms, 128 k-points) on 16 vCPUs (AMD EPYC), summing to 1.9 h.", "phonopy, phonon spectrum and thermal properties from given force constants (10 atoms): 2 s on 4 vCPUs (AMD EPYC).", "phonopy, phonon density of states from given force constants (10 atoms): 2 s on 4 vCPUs (AMD EPYC).", "phonopy, phonon dispersion from given force constants (10 atoms): 2 s on 4 vCPUs (AMD EPYC).", "Together these used 31 vCPU-hours."]}}